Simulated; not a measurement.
{"formula": "TiCr2B4", "space_group": "Immm", "property": "orbital make-up of the electronic states", "method": {"name": "r²SCAN, with Löwdin's projections of the states", "program": "our DFT code", "known_error": "In our tests on 61 crystals, our DFT code and VASP agreed within 0.05 eV on a centre and 1 point on a share nine times in ten, but another choice of orbitals often changes a share by 10 to 60% of itself, and typically moves a centre by 0.1 eV, or by 0.3 for an early metal's d and 0.7 for a metal's p."}, "notes": ["Our DFT code projects the states on free atoms' orbitals, made orthogonal by Löwdin's method, and our own script averages over energy, so counts and shares are approximate.", "A shell's centre is the mean energy of the middle 80% of its filled states, over all its element's atoms, and its marks are the means around their 10% and 90% points. Its count includes its share of the bonds, so a formally empty shell has one too.", "Energies are from the Fermi level, and states are counted down to −17 eV. A shell may have gaps between its marks, so its centre is a mean and needn't be a level. Weight in a distant band can pull a mark far out, and the centre too.", "Densities of states are of both spins, and are converged to about 5%, except beside narrow peaks and in dips. Those at the Fermi level are averaged over about 0.1 eV, so beside a steep edge they take in its tail.", "The rest of the states lies in shells that aren't named, such as most elements' outer s, or in no orbital, as between the atoms. Most metals' empty p shells aren't projected on, so their neighbours' counts and shares take in part of that weight.", "The remaining notes are on the crystal's structure and ground state.", "r²SCAN puts the magnetic metals Cr, Fe and Co too low in energy beside many of their compounds, so one that has been made can seem unstable, most of all where that element is among its competing phases.", "r²SCAN can give a metal moments that are too large, or that the real one lacks, and can choose the wrong order."], "caution": "The crystal's structure or ground state is in some doubt; see the notes after the results.", "values": {"filled_shells": {"Ti 3d": {"electrons_per_atom": 2.9, "centre_eV": -3.38, "lower_mark_eV": -8.6, "upper_mark_eV": -0.7}, "Cr 3d": {"electrons_per_atom": 5.1, "centre_eV": -2.58, "lower_mark_eV": -5.9, "upper_mark_eV": -0.4}, "B 2p": {"electrons_per_atom": 2.6, "centre_eV": -5.05, "lower_mark_eV": -9.6, "upper_mark_eV": -2.4}}, "states_at_the_fermi_level_per_eV_per_atom": 0.5, "mean_states_per_eV_per_atom_in_ranges_from_the_fermi_level": {"−1.5 to 0 eV": 0.37, "−0.3 to 0 eV": 0.51, "0 to 0.3 eV": 0.44, "0 to 1.5 eV": 0.52}, "shares_at_the_fermi_level_percent": {"Cr 3d": 70, "Ti 3d": 17, "B 2p": 11, "the rest": 2}, "states_at_the_fermi_level_per_eV_per_atom_of_its_element": {"Ti 3d": 0.59, "Cr 3d": 1.22, "B 2p": 0.093}}, "structure": {"cell": {"a": 2.972, "b": 3.097, "c": 12.979}, "sites": [["Ti", "2a", 0, 0, 0], ["Cr", "4j", 0.5, 0, 0.1873], ["B", "4i", 0, 0, 0.4317], ["B", "4j", 0.5, 0, 0.3593]], "relaxed_in": "r²SCAN", "starting_structure": "a calculated one from the Alexandria database"}, "ground_state": {"method": "r²SCAN", "program": "our DFT code", "energy_above_hull_meV_per_atom": 55, "magnetic_order": "antiferromagnetic"}, "notes_on_the_results": {"notes": ["Within 1.5 eV of the Fermi level the density of states, per eV and atom and averaged over about 0.1 eV, is highest (0.81) at the upper end of that range. Within 1.5 eV of the Fermi level it is lowest (0.23) at −0.70 eV.", "The remaining notes are on the crystal's structure and ground state.", "In its magnetic order, a distortion strains the crystal by up to 0.3%, which is averaged out in the structure that is given."]}, "run_times": {"this_property": ["Our DFT code, r²SCAN single point with density of states (14 atoms, 648 k-points, 3,840-point k-mesh for the density of states, spin-polarised): 58 s on 16 vCPUs (AMD EPYC)."]}}